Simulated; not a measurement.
{"formula": "SrAl2Cl8", "space_group": "I4_1/acd", "property": "band gap", "method": {"name": "HSE06, without phonons or spin–orbit coupling, but for the values that name the coupling", "program": "dft"}, "notes": ["Coordinates of k are in the reciprocal axes of the conventional cell.", "The remaining notes are on the crystal's structure and ground state.", "A real form can lie above another if it is made at high pressure or temperature. DFT can also misrank two forms, as r²SCAN puts rutile above anatase, and hcp Co above bcc."], "values": {"band_gap_eV": 7.08, "gap_type": "indirect, but nearly direct", "valence_top_at": "zone-boundary point k = (0, 0, 1)", "conduction_bottom_at": "Γ", "least_direct_gap_eV": 7.09, "least_direct_gap_at": "Γ", "band_gap_with_spin_orbit_eV": 7.08}, "structure": {"origin_choice": 2, "cell": {"a": 11.23, "c": 20.576}, "sites": [["Sr", "8b", 0, 0.25, 0.125], ["Al", "16e", 0.0346, 0, 0.25], ["Cl", "32g", 0.0708, 0.0064, 0.8365], ["Cl", "32g", 0.0931, 0.1085, 0.0124]], "relaxed_in": "r²SCAN+rVV10", "starting_structure": "a calculated one from the Materials Project"}, "ground_state": {"method": "r²SCAN+rVV10", "program": "dft", "energy_above_hull_meV_per_atom": 11, "band_gap_eV": 6.32, "magnetic_order": "none"}, "notes_on_the_results": {"notes": ["Spin–orbit coupling doesn't change the gap in r²SCAN on this structure, and so is taken not to change HSE06's.", "The remaining notes are on the crystal's structure and ground state.", "The crystal lies 11 meV per atom above another structure of this formula, one from the Materials Project in space group P2/c."], "on_the_method": {"known_error": "In our tests on 19 halides to which it gave over 6 eV, HSE06 was 2 eV narrower than the measured gap on average."}}, "run_times": {"this_property": ["HSE06 single point with band energies (44 atoms, 9 k-points, bands at 5 k-points): 52 s on 32 vCPUs (AMD EPYC).", "r²SCAN single point (44 atoms, 2×2×2 k-mesh): 26 s on 4 vCPUs (AMD EPYC).", "r²SCAN single point (44 atoms, 32 k-points): 16 s on 16 vCPUs (AMD EPYC).", "r²SCAN single point with band energies, 2 runs (44 atoms, 2×2×2 k-mesh): 20 s (bands at 13 k-points) and 39 s (bands at 31 k-points) on 16 vCPUs (AMD EPYC).", "r²SCAN+SOC single point with band energies (44 atoms, 2×2×2 k-mesh, with a search for the band edges over many further k-points): 47 s on 16 vCPUs (AMD EPYC).", "Together these used 62 vCPU-minutes.", "Of these, the runs added for a study of the band edges with spin–orbit coupling (methods run: r²SCAN, r²SCAN+SOC) used 34 vCPU-minutes.", "A calculation may also rest on runs that weren't added for it."]}}